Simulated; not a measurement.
{"formula": "Ti4AuC2S", "space_group": "P-6m2", "property": "plasma frequency and Fermi velocity", "method": {"name": "r²SCAN", "program": "The DFT code and BoltzTraP2 26.3.1", "known_error": "In our tests on 28 metals, its plasma frequencies missed the measured ones by 13% in the median and were mostly too high, most of all in the magnets Fe and FeSn, at 1.7 and 2.6 times the measured."}, "notes": ["BoltzTraP2 interpolated the bands from 966 irreducible k-points. The sums over the Fermi surface are at 300 K, without spin–orbit coupling. The plasma frequency is Drude's, unscreened. All electrons are taken to have one mean free path λ, which isn't calculated. Correlations that make electrons heavier are left out.", "These are the figures of the magnetic order that is given, and can change much with that order."], "caution": "The crystal's structure or ground state is in some doubt; see the notes after the results.", "values": {"plasma_frequency_eV": 3.11, "rms_fermi_velocity_1e5_m_per_s": 2.87, "resistivity_times_mean_free_path_1e-16_ohm_m2": 16.4, "lowest_plasma_frequency_eV": 2.57, "highest_plasma_frequency_eV": 3.35, "resistivity_times_mean_free_path_along_best_axis_1e-16_ohm_m2": 14.1, "resistivity_times_mean_free_path_along_worst_axis_1e-16_ohm_m2": 24.2, "spin_polarisation_of_current_percent": 9}, "structure": {"cell": {"a": 3.136, "c": 12.384}, "sites": [["Ti", "2g", 0, 0, 0.3626], ["Ti", "2h", "1/3", "2/3", 0.1787], ["Au", "1a", 0, 0, 0], ["C", "2i", "2/3", "1/3", 0.2687], ["S", "1d", "1/3", "2/3", 0.5]], "relaxed_in": "r²SCAN", "starting_structure": "a calculated one from the Open Quantum Materials Database"}, "ground_state": {"method": "r²SCAN", "program": "dft", "energy_above_hull_meV_per_atom": 24, "magnetic_order": "ferromagnetic", "kind_of_order_is_decided_in_this_method": false}, "notes_on_the_results": {"notes": ["The plasma frequency is 3.35 eV in the ab plane and 2.57 along c, with a root mean square of 3.11.", "The resistivity times λ is 14.1 × 10⁻¹⁶ Ω m² in the ab plane and 24.2 along c, with a harmonic mean of 16.4.", "The mean plasma frequency is 2.30 eV for the majority spin and 2.10 eV for the minority spin, which add in squares. In these sums the two spins have 0.20 and 0.39 states per eV and atom, with root-mean-square velocities of 3.61 and 2.39 × 10⁵ m/s. With one relaxation time, the current's spin polarisation is 9%, in favour of the majority spin.", "The remaining notes are on the crystal's structure and ground state.", "The magnetic order is undecided, since the lowest states are too close to rank with confidence. DFT often gives a metal weak moments that the real one lacks, so this one's may not be real."]}, "run_times": {"this_property": ["r²SCAN single point with band energies, 7 runs (8 atoms, 1,024 k-points, spin-polarised): from 15 s (bands at 81 k-points) to 36 s (bands at 966 k-points) on 16 vCPUs (AMD EPYC), summing to 2.9 min.", "BoltzTraP2, band interpolation and Boltzmann transport, 4 runs (8 atoms): from 8 s (10 bands, 81 irreducible k-points) to 19 s (11 bands, 966 irreducible k-points) on 4 vCPUs (AMD EPYC), summing to 45 s.", "Together these used 50 vCPU-minutes."]}}